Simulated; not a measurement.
{"formula": "Ta4FeP", "space_group": "P4/mcc", "property": "magnetic moments under pressure", "method": {"name": "r²SCAN, from cells of slightly less and more volume with the shape and atoms relaxed, at 0 K", "program": "dft", "known_error": "In our tests of r²SCAN on three strongly magnetic metals, the net moment's fall with pressure was within 12% of the measured one in two of them, but three times too small in YFe₂, and in 29 crystals whose d ln m/d ln V was 1 or more, another meta-GGA found no magnetic order in half, and typically differed by a factor of two in the rest."}, "notes": ["The values leave out spin–orbit coupling.", "The remaining notes are on the crystal's structure and ground state.", "A real form can lie above another if it is made at high pressure or temperature. DFT can also misrank two forms, as r²SCAN puts rutile above anatase, and hcp Co above bcc.", "r²SCAN puts the magnetic metals Cr, Fe and Co too low in energy beside many of their compounds, so one that has been made can seem unstable, most of all where that element is among its competing phases.", "r²SCAN can give a metal moments that are too large, or that the real one lacks, and can choose the wrong order."], "caution": "The crystal's structure or ground state is in some doubt; see the notes after the results.", "values": {"log_moment_slope_with_log_volume": 2.52, "hydrostatic_bulk_modulus_GPa": 229}, "structure": {"cell": {"a": 6.153, "c": 4.949}, "sites": [["Ta", "8m", 0.159, 0.3335, 0], ["Fe", "2a", 0, 0, 0.25], ["P", "2c", 0.5, 0.5, 0.25]], "relaxed_in": "r²SCAN", "starting_structure": "a calculated one from the Materials Project"}, "ground_state": {"method": "r²SCAN", "program": "dft", "energy_above_hull_meV_per_atom": 148, "magnetic_order": "antiferromagnetic", "kind_of_order_is_decided_in_this_method": false}, "notes_on_the_results": {"notes": ["With 2% less and more volume (steps of 0.02 in ln V), and the shape and atoms relaxed, in the same magnetic order, the pressure changes by +4.77 and −4.39 GPa, which is a bulk modulus of 229 GPa. Each 1% of volume changes a by 0.34% and c by 0.33%.", "The integral of the spin density's size, which is 0.30 μB per atom, changes by −4.97% when squeezed and by +5.12% when stretched, so d ln m/d ln V is 2.52.", "The remaining notes are on the crystal's structure and ground state.", "The crystal lies 148 meV per atom above another structure of this formula, one from our own calculations in space group P4/nbm.", "The magnetic order is undecided, since the lowest states are too close to rank with confidence."]}, "run_times": {"this_property": ["r²SCAN relaxation in a fixed cell, 7 runs (24 atoms, 250 k-points, spin-polarised): from 32 s (2 steps) to 47 s (3 steps) on 16 vCPUs (AMD EPYC), summing to 4.3 min."]}}